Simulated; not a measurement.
{"formula": "YGa5Al", "space_group": "P4/mmm", "property": "relaxed structure and formation energy", "method": {"name": "r²SCAN", "program": "dft", "known_error": "On alloys and other crystals with few anions or none in our tests, it missed measured formation enthalpies by 0.05 eV per atom and volumes by 1.5% on average. Its competing phases and elements may have used any of our builds. Put on one zero, their energies agreed within 0.13 meV per atom in nine of ten, but about one magnetic run in fifty ended in another state."}, "notes": ["A learned potential took the relaxation's first steps, and DFT finished it. No distortion of lower symmetry was looked for, except any that an order of spins or orbitals brings, so the crystal may be unstable against one.", "The hull is built from a list of measured and predicted phases of these elements, in the same method. Most of those were relaxed by a learned potential and then loosely by DFT, which in a few left the potential's cell as it was.", "In our tests the cohesive energies of 22 transition metals missed by 0.4 eV per atom on average, and a compound carries its elements' errors in proportion.", "The states at the Fermi level are averaged over about 0.1 eV.", "A label such as Ga1 counts that element's sites, in the structure's order.", "The formation energy is relative to hcp Y (ferromagnetic in r²SCAN, unlike the real metal; the moments lower that metal by about 40 meV per Y atom), α-Ga and fcc Al.", "Our list of phases has no other structure of this formula, so none was compared."], "values": {"formation_energy_eV_per_atom": -0.249, "energy_above_hull_meV_per_atom": 93, "cohesive_energy_eV_per_atom": 3.38, "band_gap_eV": 0.0, "states_at_fermi_level_per_eV_per_atom": 0.35, "unenhanced_sommerfeld_coefficient_mJ_per_K2_per_mol_of_atoms": 0.83, "density_g_per_cm3": 5.69, "volume_Å3_per_atom": 19.36, "magnetic_order": "none", "dimensions_of_bonding": 3, "is_polar": false, "nearest_neighbours_Å": {"Ga–Al": 2.62, "Ga–Ga": 2.75, "Y–Ga": 3.01}, "neighbours": {"Y": "12 Ga (8 at 3.01 and 4 at 3.16 Å)", "Ga1": "8 Ga at 3.01 Å and 4 Y at 3.16 Å [cuboctahedron]", "Ga2": "2 Al at 2.62 Å, 7 Ga (1 at 2.75, 2 at 3.01 and 4 at 3.16 Å) and 2 Y at 3.01 Å", "Al": "8 Ga at 2.62 Å [cube]"}, "shortest_distances_of_other_pairs_Å": {"Y–Al": 3.39}, "lowest_mixture_of_other_formulas": [{"formula": "YGa6", "space_group": "P4/nbm", "share_of_atoms": 0.7, "formation_energy_eV_per_atom": -0.345, "structure_is_from": "the Materials Project"}, {"formula": "Y3Ga8", "space_group": "C2/m", "share_of_atoms": 0.157, "formation_energy_eV_per_atom": -0.64, "structure_is_by_analogy": true}, {"formula": "Al", "share_of_atoms": 0.143}], "energy_above_that_mixture_meV_per_atom": 93}, "structure": {"cell": {"a": 4.469, "c": 6.786}, "sites": [["Y", "1a", 0, 0, 0], ["Ga", "1c", 0.5, 0.5, 0], ["Ga", "4i", 0, 0.5, 0.2977], ["Al", "1b", 0, 0, 0.5]], "relaxed_in": "r²SCAN", "before_relaxation": {"source": "a calculated one from the Alexandria database", "space_group": "P4/mmm", "cell": {"a": 4.456, "c": 7.028}, "sites": [["Y", "1a", 0, 0, 0], ["Ga", "1c", 0.5, 0.5, 0], ["Ga", "4i", 0, 0.5, 0.2959], ["Al", "1b", 0, 0, 0.5]]}}, "notes_on_the_results": {"notes": ["No moments survive from a start with parallel spins."]}, "run_times": {"relaxation_and_ground_state": ["The learned potential PET-MAD, first guess at the structure, which DFT may not use (7 atoms): 12 s on 4 vCPUs (Intel Xeon).", "r²SCAN single point, 4 runs (7 atoms): from 4 s (256 k-points, light settings) to 12 s (64 k-points, spin-polarised) on 4 vCPUs, summing to 33 s.", "r²SCAN relaxation (7 atoms, 294 k-points, 4 steps): 16 s on 4 vCPUs (Intel Xeon).", "r²SCAN single point with band energies (7 atoms, 384 k-points, bands at 160 k-points): 9 s on 4 vCPUs (AMD EPYC).", "Together these used 4.7 vCPU-minutes."]}}